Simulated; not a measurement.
{"formula": "CsLiMg2Cl6", "space_group": "C2/c", "property": "orbital make-up of the electronic states", "method": {"name": "r²SCAN+rVV10, with Löwdin's projections of the states", "program": "our DFT code", "known_error": "In our tests on 61 crystals, our DFT code and VASP agreed within 0.05 eV on a centre and 1 point on a share nine times in ten, but another choice of orbitals often changes a share by 10 to 60% of itself, and typically moves a centre by 0.1 eV, or by 0.3 for an early metal's d and 0.7 for a metal's p."}, "notes": ["Our DFT code projects the states on free atoms' orbitals, made orthogonal by Löwdin's method, and our own script averages over energy, so counts and shares are approximate.", "A shell's centre is the mean energy of the middle 80% of its filled states, over all its element's atoms, and its marks are the means around their 10% and 90% points. Its count includes its share of the bonds, so a formally empty shell has one too.", "Energies are from the valence-band top, and states are counted down to −17 eV. A shell may have gaps between its marks, so its centre is a mean and needn't be a level. Weight in a distant band can pull a mark far out, and the centre too.", "The shares of the highest filled and the lowest empty state are means over any states that are degenerate with them. Those within 0.3 eV can differ, since a flatter band nearby can outweigh that state.", "The empty d shell of Cs isn't projected on, so the other atoms' shares take in part of that weight.", "These states are calculated without spin–orbit coupling, which would split Cs 5p.", "The remaining notes are on the crystal's structure and ground state.", "The gap of a halide in r²SCAN+rVV10 is typically 25 to 35% too narrow, by our tests."], "caution": "Some of these results are doubtful; see the notes after them.", "values": {"filled_shells": {"Cs 5p": {"electrons_per_atom": 6.0, "centre_eV": -5.65, "lower_mark_eV": -5.7, "upper_mark_eV": -5.3}, "Cl 3p": {"electrons_per_atom": 5.8, "centre_eV": -1.24, "lower_mark_eV": -2.9, "upper_mark_eV": -0.2}}, "shares_within_0.3_eV_of_the_valence_band_top_percent": {"Cl 3p": 99, "the rest": 1}, "shares_within_0.3_eV_of_the_conduction_band_bottom_percent": {"Cl 3p": 4, "the rest": 96}, "shares_of_the_highest_filled_state_percent": {"Cl 3p": 99, "the rest": 1}, "shares_of_the_lowest_empty_state_percent": {"Cl 3p": 2, "the rest": 98}}, "structure": {"cell": {"a": 11.382, "b": 15.278, "c": 7.567, "beta": 111.92}, "sites": [["Cs", "4e", 0, 0.1052, 0.25], ["Li", "4e", 0, 0.8018, 0.25], ["Mg", "8f", 0.1283, 0.4175, 0.1459], ["Cl", "8f", 0.0837, 0.2751, 0.0342], ["Cl", "8f", 0.1483, 0.0888, 0.7352], ["Cl", "8f", 0.1176, 0.4473, 0.4632]], "relaxed_in": "r²SCAN+rVV10", "starting_structure": "a calculated one from the Alexandria database"}, "ground_state": {"method": "r²SCAN+rVV10", "program": "our DFT code", "energy_above_hull_meV_per_atom": 126, "magnetic_order": "none"}, "notes_on_the_results": {"notes": ["The highest energy at which Cs 5p holds most of the states is −5.53 eV, and the next band begins 1.75 eV above that.", "The rest of the states lies in shells that aren't named, such as most elements' outer s, or in no orbital, as between the atoms. At the conduction-band bottom it is so large that the named shells are a poor description. Most metals' empty p shells aren't projected on, so their neighbours' counts and shares take in part of that weight.", "The remaining notes are on the crystal's structure and ground state.", "The crystal's relaxation moved far from the starting structure."]}, "run_times": {"this_property": ["Our DFT code, r²SCAN+rVV10 single point with density of states (20 atoms, 36 k-points, 392-point k-mesh for the density of states): 1.9 min on 16 vCPUs (Intel Xeon)."]}}